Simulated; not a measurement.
{"formula": "Sr2CuWO6", "space_group": "I4/m", "property": "altermagnetism and spin splitting", "method": {"name": "r²SCAN", "program": "dft", "known_error": "Its classing of a given order agreed with a second analysis for all 137 antiferromagnets in our tests, so it is as sure as the calculated order and structure."}, "notes": ["In the calculated order, spins are opposed in half of the Cu–Cu pairs at 5.39 Å and in half at 5.73 Å. The real crystal's pattern can be another.", "The values leave out spin–orbit coupling.", "The remaining notes are on the crystal's structure and ground state.", "r²SCAN can choose the wrong magnetic order, or give one to a crystal that really has none."], "caution": "The crystal's structure or ground state is in some doubt; see the notes after the results.", "values": {"is_altermagnet": false, "largest_spin_moment_within_a_sphere_μB": 0.68}, "measured": ["Measured: ordered moment 0.57 μB (for Cu, 3 K, high-flux neutron powder diffraction).", "Measured: ordered moment 0.57 μB (for Cu, at 3 K, by neutron diffraction, on a powder)."], "structure": {"cell": {"a": 5.391, "c": 8.543}, "sites": [["Sr", "4d", 0, 0.5, 0.25], ["Cu", "2a", 0, 0, 0], ["W", "2b", 0, 0, 0.5], ["O", "4e", 0, 0, 0.2753], ["O", "8h", 0.2062, 0.3, 0]], "relaxed_in": "r²SCAN", "starting_structure": "a measured one from the Crystallography Open Database"}, "ground_state": {"method": "r²SCAN", "program": "dft", "energy_above_hull_meV_per_atom": 24, "magnetic_order": "antiferromagnetic"}, "notes_on_the_results": {"notes": ["It isn't an altermagnet, since a translation takes one spin's atoms to the other's, which makes the two spins' bands the same at every k-point. None of the orders that were searched is one.", "The remaining notes are on the crystal's structure and ground state.", "Learned potentials relaxed some other structures of this formula and put them higher, and DFT didn't calculate them, so one may still be lower.", "Without a U, the gap in r²SCAN of a compound with moments on an open d shell can be several times too narrow."]}}